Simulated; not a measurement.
{"title": "On amorphous AlOF, one Al atom takes 1 CO", "sort": "ligand addition", "process": "A model of a step in thermal atomic layer etching. Materials and reagents are varied systematically, so this pair needn't be a known or workable etch.", "surface": "amorphous AlOF. The reacting atom is one of the top Al atoms, chosen for its bonds to F. As prepared it has 4 F and 2 O as neighbours, of which 1 F is terminal. But the starting surface here is a rebuilt form that a search found, 0.21 eV below the prepared one in r²SCAN+rVV10, in which the Al atom has 4 F and 2 O as neighbours. An O and an F have also traded sites about 5 Å from that atom, which gives 0.05 eV of that gain.", "notation": "Each energy is that of its equation's right side less the left, so it's negative where energy is released. What isn't in square brackets is a gas.", "series": [{"series": "On fluorides and fluorinated surfaces, a metal atom takes 1 CO", "what_changes": "the surface", "here": "amorphous AlOF"}, {"series": "On amorphous AlOF, one Al atom takes 1 of a neutral base", "what_changes": "the ligand", "here": "CO"}, {"series": "On amorphous AlOF, one Al atom takes one CO after another", "what_changes": "their number", "here": 1}], "method": {"slab": "The slab is the lowest of 16 melts that were quenched within about 25 ps by the learned potential PET-MAD with D3(BJ). Both its sides were relaxed in r²SCAN+rVV10 before its lowest atoms were held. For this record DFT relaxed all but the 50 held atoms of the slab's 108 (Al₃₆O₃₆F₃₆), in a periodic cell of 11.80 by 11.80 Å at 90° (1.39 nm²) that is 30 Å high.", "dft": "Plane-wave PAW DFT in our DFT code, with a cutoff of 570 eV (around which the plane waves fade out), the Γ point alone, Gaussian smearing of 0.02 eV and a dipole correction. Each gas is one molecule in a box, at the same cutoff. Structures were converged on r²SCAN+rVV10's own forces, to 0.03 eV/Å unless a doubt says otherwise, by our optimiser, in which a learned potential only chooses the next point. Each energy is then a single point with a search for lower electronic states, magnetic ones included. The values in HSE06-D3(BJ), rev-vdW-DF2, RPBE and ωB97M-V are such single points on r²SCAN+rVV10's structures, and not those methods' own minima or saddles. RPBE has no dispersion term, so can put a state that dispersion binds, as it does a large adsorbed molecule, far too high.", "search": "Each changed surface was searched with the potential PET-MAD-S 1.6, learned from r²SCAN without spin, with D3(BJ) added, in 432 to 672 relaxations from random starts, short hot dynamics, ligands placed anew and hops of anions. Only forms in which every ligand is whole and bonded to the reacting atom, and no other metal atom has moved by over 1.6 Å, were counted. Those counts include a deeper search, from new starts and with more moves of anions, for the starting surface, the surface with 1 CO on its Al atom and the surface without its Al atom and 3 F. The prepared surface stays the start unless DFT puts another form over 0.1 eV lower. A further search began from a form of the state before that DFT had relaxed. The vacancy was also searched without the limit on moves. More starts were then made from these states' forms and their relatives' (with other ligands, or more or fewer, on this slab or a like one), and most were first relaxed and ranked with a second learned potential. Such a start led DFT to the given form of [the starting surface], [the surface with 1 CO on its Al atom], [the surface without its Al atom and 3 F] and [the surface without its Al atom and 3 F, with its other metal atoms free to change sites]. This record's counts and times leave out that ranking, and the starts that weren't kept. Molecules' shapes and spins were searched with the learned potential OrbMol-v2. DFT relaxed the lowest one or few of each, and its own lowest is given. A lower form may exist."}, "known_errors": ["This sort of step hasn't been checked against measurements on surfaces.", "A search with twice the effort and another seed led DFT to a form of one of the changed surfaces over 0.1 eV lower in 11 of 46 repeated cases (by up to 1.33 eV). Those repeats were made without any deeper search. On halides, slabs with 1.5 to 2.1 times the atoms changed 12 cases' energies by 0.076 eV on average (2.1% of their mean size), and by at most 0.22. VASP, on the same structures and where it found the same total moments, changed 26 cases' energies by 0.035 eV on average (1.3% of their mean size), and by at most 0.18. A finer k-mesh changed 24 cases' energies by 0.007 eV on average (0.2% of their mean size), and by at most 0.08.", "With two or more ligands on the atom, one search alone can miss a far lower form. ", "Molecules and crystals passed our check of the changes between like cases, against measured or tabulated enthalpies, which include the vibrations that these energies lack. r²SCAN+rVV10's mean errors, with their shares of the enthalpies' mean size, were 0.17 eV (5%) for 19 sublimations of halides, 0.10 eV (9%) for 13 gaseous dimers and adducts, 0.31 eV (33%) for 9 gas reactions that each exchange two to four F for Cl (half of it from InF₃ alone) and 0.33 eV (35%) for 4 reactions that form gaseous acetylacetonates. In the first two groups its values mostly lie above the enthalpies. On r²SCAN+rVV10's structures the four shares were 4, 8, 50 and 52% in HSE06-D3(BJ); 11, 10, 39 and 46% in rev-vdW-DF2; 43, 42, 41 and 53% in RPBE; 4, 5, 35 and 24% in ωB97M-V.", "Energies are electronic ones, extrapolated to no smearing, with no zero-point, thermal or entropy terms and no spin–orbit coupling. They hold for this slab and coverage, and the slab's size wasn't varied for this case.", "These are differences between minima. No barrier was calculated, nor any decomposition of the ligands, and each gas is the one written molecule, though some would condense or form larger ones."], "doubts": ["An amorphous surface has many unlike sites, and this is one site of one small model."], "values": [{"quantity": "energy to take up the last ligand", "definition": "[the starting surface] + CO → [the surface with 1 CO on its Al atom]", "eV": {"r²SCAN+rVV10": -0.2, "HSE06-D3(BJ)": -0.09, "rev-vdW-DF2": -0.15, "RPBE": 0.33, "ωB97M-V": -0.13}, "agreement": "The 4 methods with dispersion agree on the sign, and span 0.11 eV, or 55% of r²SCAN+rVV10's value. RPBE, without dispersion, has the opposite sign to r²SCAN+rVV10."}, {"quantity": "energy for the atom to leave with its ligands", "definition": "[the surface with 1 CO on its Al atom] → [the surface without its Al atom and 3 F] + AlF₃(CO)", "eV": {"r²SCAN+rVV10": 5.02, "HSE06-D3(BJ)": 4.64, "rev-vdW-DF2": 4.09, "RPBE": 1.96, "ωB97M-V": 4.92}, "agreement": "The 4 methods with dispersion agree on the sign, and span 0.93 eV, or 19% of r²SCAN+rVV10's value. RPBE, without dispersion, has the same sign as r²SCAN+rVV10."}, {"quantity": "energy for the atom to leave as its plain halide", "definition": "[the starting surface] → [the surface without its Al atom and 3 F] + AlF₃", "eV": {"r²SCAN+rVV10": 5.57, "HSE06-D3(BJ)": 5.24, "rev-vdW-DF2": 4.59, "RPBE": 2.79, "ωB97M-V": 5.41}, "agreement": "The 4 methods with dispersion agree on the sign, and span 0.98 eV, or 18% of r²SCAN+rVV10's value. RPBE, without dispersion, has the same sign as r²SCAN+rVV10."}, {"quantity": "energy of the whole removal from this site", "definition": "[the starting surface] + CO → [the surface without its Al atom and 3 F] + AlF₃(CO)", "eV": {"r²SCAN+rVV10": 4.82, "HSE06-D3(BJ)": 4.55, "rev-vdW-DF2": 3.95, "RPBE": 2.28, "ωB97M-V": 4.79}, "agreement": "The 4 methods with dispersion agree on the sign, and span 0.87 eV, or 18% of r²SCAN+rVV10's value. RPBE, without dispersion, has the same sign as r²SCAN+rVV10."}, {"quantity": "energy of the vacancy's healing", "definition": "[the surface without its Al atom and 3 F] → [the surface without its Al atom and 3 F, with its other metal atoms free to change sites]", "eV": {"HSE06-D3(BJ)": -0.72, "rev-vdW-DF2": -0.57, "RPBE": -0.14, "ωB97M-V": -0.73}}], "notes": ["In the search for the surface with 1 CO on its Al atom, the learned potential met a form 0.49 eV below the given one, in which a ligand was no longer bonded to the reacting atom, and which DFT didn't calculate. That form was passed over, so the state may be metastable.", "With 1 CO, 1 of the surface's own F has gone to a new site, and that state's energy includes this, on which the methods can differ much.", "Around the vacancy, 1 of the surface's own O has changed site. That state's energy includes this, on which the methods can differ much.", "The energies of leaving and removal are to the vacancy at the atom's own site. Adding the energy of healing gives them once its neighbours have moved."], "states": {"about": "All of these are r²SCAN+rVV10's, unless a key names another method. An atom's number is its place in the cell, and a bonded neighbour is any atom within about 1.3 times the sum of the covalent radii. A slab's gap and edges are those of the whole thin slab at its k-points, surface states and underside included, so they aren't the material's own. Where a molecule has no bound empty level, its LUMO is a state of its box. The dipole is the whole cell's, and is positive where its positive end is on top. Numbers differ from state to state. Positions are those of the reacting atom, its ligands and their bonded neighbours, or of the atoms around a vacancy, with the vacuum along +z.", "each": [{"state": "the starting surface", "formula": "Al₃₆O₃₆F₃₆", "other_starts_relaxed_by_dft_lie_higher_by_eV": [0.05, 0.17, 0.21], "bonded_neighbours_Å": {"Al1": "F51 1.67, F59 1.93, F38 1.97, F57 2.10, O92 1.83, O83 1.92"}, "bonds_that_tie_it_to_the_surface_Å": {"Al1": [1.83, 1.92, 1.93, 1.97, 2.1]}, "bader_charges_e": {"Al1": 2.63}, "gap_eV": {"r²SCAN+rVV10": 4.72, "HSE06-D3(BJ)": 5.81}, "band_edges_from_the_vacuum_eV": {"r²SCAN+rVV10": {"highest_filled": -8.17, "lowest_empty": -3.46}, "HSE06-D3(BJ)": {"highest_filled": -9.03, "lowest_empty": -3.23}}, "dipole_e_Å": -0.18, "positions_Å": "Al1 8.30 4.44 13.32; F38 10.25 4.76 13.24; F51 8.59 3.05 14.20; F57 8.59 6.01 14.68; F59 6.50 4.71 13.95; O83 7.48 3.70 11.75; O92 8.21 5.95 12.31"}, {"state": "the surface with 1 CO on its Al atom", "formula": "Al₃₆CO₃₇F₃₆", "other_starts_relaxed_by_dft_lie_higher_by_eV": [0.2, 0.25, 1.25], "bonded_neighbours_Å": {"Al1": "F51 1.75, F38 1.98, F59 2.04, O83 1.84, O92 1.84, C109 2.20"}, "bonds_that_tie_it_to_the_surface_Å": {"Al1": [1.75, 1.84, 1.84, 1.98, 2.04]}, "ligands'_bonds_to_metal_atoms_Å": ["CO: C109–Al1 2.20"], "rise_from_its_starting_place_Å": -0.1, "bader_charges_e": {"Al1": 2.62, "C109": 1.14, "sum over the ligands": 0.01}, "gap_eV": {"r²SCAN+rVV10": 4.47, "HSE06-D3(BJ)": 5.77}, "band_edges_from_the_vacuum_eV": {"r²SCAN+rVV10": {"highest_filled": -7.72, "lowest_empty": -3.25}, "HSE06-D3(BJ)": {"highest_filled": -8.58, "lowest_empty": -2.81}}, "dipole_e_Å": 0.14, "positions_Å": "Al1 8.32 4.25 13.22; F38 10.26 4.62 13.25; F51 8.55 2.57 13.66; F59 6.52 4.85 13.97; O83 7.42 3.71 11.70; O92 8.29 5.91 12.43; C109 8.67 4.41 15.38; O110 8.86 4.31 16.48"}, {"state": "CO", "formula": "CO", "bader_charges_e": {"C1": 1.21}}, {"state": "the surface without its Al atom and 3 F", "formula": "Al₃₅O₃₆F₃₃", "other_starts_relaxed_by_dft_lie_higher_by_eV": [0.07, 0.2, 0.29, 0.48], "bonded_neighbours_Å": {"F53": "Al2 1.87, Al7 2.02, Al22 2.11", "F55": "Al20 1.65", "O79": "Al6 1.68, Al22 1.73", "F37": "Al30 1.81, Al2 2.04", "Al22": "O79 1.73, O78 1.76, O81 1.82, O70 1.88, F53 2.11", "Al2": "O77 1.79, O100 1.83, O98 1.85, F53 1.87, F37 2.04", "Al30": "O94 1.76, O83 1.76, F37 1.81, F41 1.97, F54 2.11", "Al7": "O77 1.74, O97 1.76, O70 1.77, O83 1.82, F53 2.02"}, "gap_eV": {"r²SCAN+rVV10": 4.29, "HSE06-D3(BJ)": 5.41}, "dipole_e_Å": -0.19, "positions_Å": "Al2 20.20 7.27 13.61; Al7 21.09 7.03 10.95; Al22 18.78 5.18 10.91; Al30 23.31 5.81 12.74; F37 21.96 6.26 13.87; F53 20.14 5.91 12.34; F55 18.23 4.63 14.16; O79 19.24 3.65 11.57"}, {"state": "AlF₃(CO)", "formula": "AlCOF₃", "bonded_neighbours_Å": {"Al1": "F4 1.64, F3 1.64, F2 1.64, C5 2.17"}, "bader_charges_e": {"Al1": 2.6, "F2": -0.87, "F3": -0.87, "F4": -0.87, "C5": 1.14}, "homo_lumo_gap_eV": {"r²SCAN+rVV10": 5.67, "HSE06-D3(BJ)": 7.4}, "positions_Å": "Al1 7.98 8.49 7.44; F2 6.68 8.53 6.43; F3 8.18 9.72 8.51; F4 9.29 7.62 6.99; C5 7.17 7.04 8.84; O6 6.75 6.30 9.56"}, {"state": "AlF₃", "formula": "AlF₃", "bonded_neighbours_Å": {"Al1": "F4 1.63, F3 1.63, F2 1.63"}, "bader_charges_e": {"Al1": 2.6, "F4": -0.87}}, {"state": "the surface without its Al atom and 3 F, with its other metal atoms free to change sites", "formula": "Al₃₅O₃₆F₃₃", "other_starts_relaxed_by_dft_lie_higher_by_eV": [0.17, 0.2, 0.35, 0.63, 0.95, 1.04], "bonded_neighbours_Å": {"Al34": "F50 1.65, O79 1.75, O88 1.78, O98 1.83", "F50": "Al34 1.65", "O88": "Al34 1.78, Al7 1.92, Al2 2.00, Al22 2.03", "O79": "Al34 1.75, Al6 1.76, Al22 1.91", "Al2": "O77 1.76, O98 1.86, O88 2.00, F54 1.80, F37 1.88", "F37": "Al30 1.85, Al2 1.88", "Al20": "F40 1.66, O81 1.78, O86 1.79, O98 1.84", "Al30": "O83 1.74, O94 1.74, F37 1.85, F41 1.93, F55 2.10"}, "gap_eV": {"r²SCAN+rVV10": 4.68, "HSE06-D3(BJ)": 5.76}, "dipole_e_Å": -0.18}]}, "run_times": ["r²SCAN+rVV10 relaxation in our DFT code, with the learned potential PET-MAD choosing the steps, 20 runs (104 to 110 atoms): 40 to 311 s each on 16 vCPUs (AMD EPYC, AMD EPYC 9755, Intel Xeon, Intel Xeon 6975P-C).", "r²SCAN+rVV10 single point in our DFT code, with a search for lower electronic states, 20 runs (104 to 110 atoms): 45 to 262 s each on 16 vCPUs (AMD EPYC, AMD EPYC 9755, Intel Xeon).", "search for low forms with the learned potential PET-MAD and D3(BJ), 9 runs (104 to 110 atoms): 740 to 4,035 s each on 16 vCPUs (AMD EPYC, Intel Xeon).", "search for low forms with the learned potential PET-MAD and D3(BJ) (108 atoms): 3,454 s on 32 vCPUs (AMD EPYC).", "rev-vdW-DF2 single point in our DFT code, with a search for lower electronic states, 4 runs (104 to 110 atoms): 74 to 92 s each on 16 vCPUs (AMD EPYC 9755).", "RPBE single point in our DFT code, with a search for lower electronic states, 4 runs (104 to 110 atoms): 40 to 60 s each on 16 vCPUs (AMD EPYC 9755).", "HSE06-D3(BJ) single point in our DFT code, with a search for lower electronic states, 4 runs (104 to 110 atoms): 12 to 19 s each on one H100.", "ωB97M-V single point in our DFT code, with a search for lower electronic states, 4 runs (104 to 110 atoms): 28 to 35 s each on one H100.", "search for a molecule's low forms with the learned potential OrbMol-v2, 3 runs (3 to 6 atoms): 7 to 21 s each on 8 vCPUs (AMD EPYC, Intel Xeon).", "r²SCAN+rVV10 relaxation of a molecule in our DFT code, with the learned potential OrbMol-v2 choosing the steps, 3 runs (2 to 6 atoms): 11 to 28 s each on 16 vCPUs (AMD EPYC).", "r²SCAN+rVV10 single point of a molecule in our DFT code, with a search for lower electronic states, 3 runs (2 to 6 atoms): 29 to 44 s each on 8 vCPUs (AMD EPYC).", "rev-vdW-DF2 single point of a molecule in our DFT code, with a search for lower electronic states, 3 runs (2 to 6 atoms): 18 to 33 s each on 8 vCPUs (AMD EPYC).", "RPBE single point of a molecule in our DFT code, with a search for lower electronic states, 3 runs (2 to 6 atoms): 10 to 19 s each on 8 vCPUs (AMD EPYC).", "HSE06-D3(BJ) single point of a molecule in our DFT code, with a search for lower electronic states, 3 runs (2 to 6 atoms): 18 to 38 s each on 8 vCPUs (AMD EPYC).", "ωB97M-V single point of a molecule in our DFT code, with a search for lower electronic states, 3 runs (2 to 6 atoms): 63 to 105 s each on 8 vCPUs (AMD EPYC)."]}